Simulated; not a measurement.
{"series": "On surfaces of Al₂O₃ that end in a halide, SiCl₄ hands one Cl to a metal atom, and leaves with one of the surface's halogen atoms", "what_changes": "the face or the site", "about": "These values are gathered from the members' own records, and the series may have further members that aren't given here. A pair of members is compared in the methods that have both. The methods disagree on it if two put it in opposite orders, each by more than any stated margin, and it's otherwise too close to tell if one is within that margin. Signs are counted likewise. A percentage is null where the mean size is within the margin. Agreement between methods doesn't show that they're right.", "quantities": [{"quantity": "the barrier from the lowest earlier minimum on the surface to the saddle, in eV", "methods_and_checks": ["A model of a step in thermal atomic layer etching. Materials and reagents are varied systematically, so this pair needn't be a known or workable etch. A star marks what is bound to the surface. Each gas is the one written molecule, though some would condense or form dimers, as those of Al and Ga do strongly. Plane-wave PAW DFT on slabs in the DFT code, with no zero-point terms. A learned potential proposed the structures, r²SCAN+rVV10 converged them, and any other method is a single point on those. This sort missed our check against the temperatures at which chlorosilanes begin to exchange Cl for F on fluoride powders, which tests only an order. Over 14 cases, the path's highest point over the free reagent in r²SCAN+rVV10 put 16 of 22 like pairs (73%) in the measured order, where the mark was 75% and chance gives 50%. No other reagent or sort of surface was tested. Si(CH₃)₄, which doesn't react, lay above SiCl₄ on 5 of the 5 fluorides that have both values, where the mark was 5 of 6. No single step's measured barrier was found. RPBE has no dispersion term, so can put a state that dispersion binds, as it does a large adsorbed molecule, far too high. The methods' agreement is therefore also counted without it. A search with twice the effort and another seed led DFT to a highest saddle or a product over 0.1 eV lower in 8 of 28 repeated cases (by up to 1.19 eV), and to another sort of outcome in 3. On bare oxides alone, it found a lower one in 4 of 7. "], "members": [{"member": "amorphous Al₂O₃ with 7.2 F per nm²", "note": "F* + SiCl₄ → Cl* + SiFCl₃. Si goes to a terminal F of the same Al atom. It's on the prepared surface, which can rebuild to a lower form. Its own record lists a doubt.", "r²SCAN+rVV10": 0.65, "HSE06-D3(BJ)": 0.73, "rev-vdW-DF2": 0.65, "RPBE": 0.67, "ωB97M-V": 0.69}, {"member": "fluorinated α-Al₂O₃(0001), with 10.2 F per nm²", "note": "F* + SiCl₄ → Cl* + SiFCl₃. Si goes to a terminal F of the same Al atom. It's on the prepared surface, which can rebuild to a lower form. Its own record lists a doubt.", "r²SCAN+rVV10": 0.49, "HSE06-D3(BJ)": 0.49, "rev-vdW-DF2": 0.47, "RPBE": 0.69, "ωB97M-V": 0.51}, {"member": "fluorinated α-Al₂O₃(0001), with 15.3 F per nm²", "note": "F* + SiCl₄ → Cl* + SiFCl₃. Si goes to a bridging F of the same Al atom. The path also pulls the metal atom from its site. No path was converged up to one of its minima, so a higher saddle may lie there. Its path ends far above the lowest product."}], "agreement": {"margin": 0.03, "all methods but RPBE": {"on_each_member's_sign": {"agree": 2, "disagree": 0}, "on_each_pair's_order": {"agree": 1, "disagree": 0}}, "all methods": {"on_each_member's_sign": {"agree": 2, "disagree": 0}, "on_each_pair's_order": {"agree": 0, "disagree": 0, "too_close_to_tell": 1}}, "HSE06-D3(BJ) against r²SCAN+rVV10": {"on_each_member's_sign": {"agree": 2, "disagree": 0}, "on_each_pair's_order": {"agree": 1, "disagree": 0}, "mean_difference": 0.04, "mean_absolute_difference_as_percent_of_the_mean_size": 7.0, "mean_absolute_difference_in_changes_between_members_as_percent_of_their_mean_size": 50.0}, "rev-vdW-DF2 against r²SCAN+rVV10": {"on_each_member's_sign": {"agree": 2, "disagree": 0}, "on_each_pair's_order": {"agree": 1, "disagree": 0}, "mean_difference": -0.01, "mean_absolute_difference_as_percent_of_the_mean_size": 1.8, "mean_absolute_difference_in_changes_between_members_as_percent_of_their_mean_size": 12.5}, "ωB97M-V against r²SCAN+rVV10": {"on_each_member's_sign": {"agree": 2, "disagree": 0}, "on_each_pair's_order": {"agree": 1, "disagree": 0}, "mean_difference": 0.03, "mean_absolute_difference_as_percent_of_the_mean_size": 5.3, "mean_absolute_difference_in_changes_between_members_as_percent_of_their_mean_size": 12.5}, "RPBE against r²SCAN+rVV10": {"on_each_member's_sign": {"agree": 2, "disagree": 0}, "on_each_pair's_order": {"agree": 0, "disagree": 0, "too_close_to_tell": 1}, "mean_difference": 0.11, "mean_absolute_difference_as_percent_of_the_mean_size": 19.3, "mean_absolute_difference_in_changes_between_members_as_percent_of_their_mean_size": 112.5}}}, {"quantity": "the largest rise on the whole way from the reactants to the products, any desorption included, in eV", "methods_and_checks": ["A model of a step in thermal atomic layer etching. Materials and reagents are varied systematically, so this pair needn't be a known or workable etch. A star marks what is bound to the surface. Each gas is the one written molecule, though some would condense or form dimers, as those of Al and Ga do strongly. Plane-wave PAW DFT on slabs in the DFT code, with no zero-point terms. A learned potential proposed the structures, r²SCAN+rVV10 converged them, and any other method is a single point on those. This sort missed our check against the temperatures at which chlorosilanes begin to exchange Cl for F on fluoride powders, which tests only an order. Over 14 cases, the path's highest point over the free reagent in r²SCAN+rVV10 put 16 of 22 like pairs (73%) in the measured order, where the mark was 75% and chance gives 50%. No other reagent or sort of surface was tested. Si(CH₃)₄, which doesn't react, lay above SiCl₄ on 5 of the 5 fluorides that have both values, where the mark was 5 of 6. No single step's measured barrier was found. RPBE has no dispersion term, so can put a state that dispersion binds, as it does a large adsorbed molecule, far too high. The methods' agreement is therefore also counted without it. A search with twice the effort and another seed led DFT to a highest saddle or a product over 0.1 eV lower in 8 of 28 repeated cases (by up to 1.19 eV), and to another sort of outcome in 3. On bare oxides alone, it found a lower one in 4 of 7. "], "members": [{"member": "amorphous Al₂O₃ with 7.2 F per nm²", "note": "F* + SiCl₄ → Cl* + SiFCl₃. Si goes to a terminal F of the same Al atom. It's on the prepared surface, which can rebuild to a lower form. Its own record lists a doubt.", "r²SCAN+rVV10": 0.65, "HSE06-D3(BJ)": 0.73, "rev-vdW-DF2": 0.65, "RPBE": 0.88, "ωB97M-V": 0.69}, {"member": "fluorinated α-Al₂O₃(0001), with 10.2 F per nm²", "note": "F* + SiCl₄ → Cl* + SiFCl₃. Si goes to a terminal F of the same Al atom. It's on the prepared surface, which can rebuild to a lower form. Its own record lists a doubt.", "r²SCAN+rVV10": 0.53, "HSE06-D3(BJ)": 0.54, "rev-vdW-DF2": 0.47, "RPBE": 1.15, "ωB97M-V": 0.54}, {"member": "fluorinated α-Al₂O₃(0001), with 15.3 F per nm²", "note": "F* + SiCl₄ → Cl* + SiFCl₃. Si goes to a bridging F of the same Al atom. The path also pulls the metal atom from its site. No path was converged up to one of its minima, so a higher saddle may lie there. Its path ends far above the lowest product."}], "agreement": {"margin": 0.03, "all methods but RPBE": {"on_each_member's_sign": {"agree": 2, "disagree": 0}, "on_each_pair's_order": {"agree": 1, "disagree": 0}}, "all methods": {"on_each_member's_sign": {"agree": 2, "disagree": 0}, "on_each_pair's_order": {"agree": 0, "disagree": 1}}, "HSE06-D3(BJ) against r²SCAN+rVV10": {"on_each_member's_sign": {"agree": 2, "disagree": 0}, "on_each_pair's_order": {"agree": 1, "disagree": 0}, "mean_difference": 0.045, "mean_absolute_difference_as_percent_of_the_mean_size": 7.6, "mean_absolute_difference_in_changes_between_members_as_percent_of_their_mean_size": 58.3}, "rev-vdW-DF2 against r²SCAN+rVV10": {"on_each_member's_sign": {"agree": 2, "disagree": 0}, "on_each_pair's_order": {"agree": 1, "disagree": 0}, "mean_difference": -0.03, "mean_absolute_difference_as_percent_of_the_mean_size": 5.1, "mean_absolute_difference_in_changes_between_members_as_percent_of_their_mean_size": 50.0}, "ωB97M-V against r²SCAN+rVV10": {"on_each_member's_sign": {"agree": 2, "disagree": 0}, "on_each_pair's_order": {"agree": 1, "disagree": 0}, "mean_difference": 0.025, "mean_absolute_difference_as_percent_of_the_mean_size": 4.2, "mean_absolute_difference_in_changes_between_members_as_percent_of_their_mean_size": 25.0}, "RPBE against r²SCAN+rVV10": {"on_each_member's_sign": {"agree": 2, "disagree": 0}, "on_each_pair's_order": {"agree": 0, "disagree": 1}, "mean_difference": 0.425, "mean_absolute_difference_as_percent_of_the_mean_size": 72.0, "mean_absolute_difference_in_changes_between_members_as_percent_of_their_mean_size": 325.0}}}, {"quantity": "the saddle's energy from the gas, in eV", "methods_and_checks": ["A model of a step in thermal atomic layer etching. Materials and reagents are varied systematically, so this pair needn't be a known or workable etch. A star marks what is bound to the surface. Each gas is the one written molecule, though some would condense or form dimers, as those of Al and Ga do strongly. Plane-wave PAW DFT on slabs in the DFT code, with no zero-point terms. A learned potential proposed the structures, r²SCAN+rVV10 converged them, and any other method is a single point on those. This sort missed our check against the temperatures at which chlorosilanes begin to exchange Cl for F on fluoride powders, which tests only an order. Over 14 cases, the path's highest point over the free reagent in r²SCAN+rVV10 put 16 of 22 like pairs (73%) in the measured order, where the mark was 75% and chance gives 50%. No other reagent or sort of surface was tested. Si(CH₃)₄, which doesn't react, lay above SiCl₄ on 5 of the 5 fluorides that have both values, where the mark was 5 of 6. No single step's measured barrier was found. RPBE has no dispersion term, so can put a state that dispersion binds, as it does a large adsorbed molecule, far too high. The methods' agreement is therefore also counted without it. A search with twice the effort and another seed led DFT to a highest saddle or a product over 0.1 eV lower in 8 of 28 repeated cases (by up to 1.19 eV), and to another sort of outcome in 3. On bare oxides alone, it found a lower one in 4 of 7. "], "members": [{"member": "amorphous Al₂O₃ with 7.2 F per nm²", "note": "F* + SiCl₄ → Cl* + SiFCl₃. Si goes to a terminal F of the same Al atom. It's on the prepared surface, which can rebuild to a lower form. Its own record lists a doubt.", "r²SCAN+rVV10": 0.12, "HSE06-D3(BJ)": 0.06, "rev-vdW-DF2": 0.2, "RPBE": 0.88, "ωB97M-V": 0.12}, {"member": "fluorinated α-Al₂O₃(0001), with 10.2 F per nm²", "note": "F* + SiCl₄ → Cl* + SiFCl₃. Si goes to a terminal F of the same Al atom. It's on the prepared surface, which can rebuild to a lower form. Its own record lists a doubt.", "r²SCAN+rVV10": 0.1, "HSE06-D3(BJ)": 0.08, "rev-vdW-DF2": 0.23, "RPBE": 1.15, "ωB97M-V": 0.11}, {"member": "fluorinated α-Al₂O₃(0001), with 15.3 F per nm²", "note": "F* + SiCl₄ → Cl* + SiFCl₃. Si goes to a bridging F of the same Al atom. The path also pulls the metal atom from its site. No path was converged up to one of its minima, so a higher saddle may lie there. Its path ends far above the lowest product."}], "agreement": {"margin": 0.03, "all methods but RPBE": {"on_each_member's_sign": {"agree": 2, "disagree": 0}, "on_each_pair's_order": {"agree": 0, "disagree": 0, "too_close_to_tell": 1}}, "all methods": {"on_each_member's_sign": {"agree": 2, "disagree": 0}, "on_each_pair's_order": {"agree": 0, "disagree": 0, "too_close_to_tell": 1}}, "HSE06-D3(BJ) against r²SCAN+rVV10": {"on_each_member's_sign": {"agree": 2, "disagree": 0}, "on_each_pair's_order": {"agree": 0, "disagree": 0, "too_close_to_tell": 1}, "mean_difference": -0.04, "mean_absolute_difference_as_percent_of_the_mean_size": 36.4, "mean_absolute_difference_in_changes_between_members_as_percent_of_their_mean_size": null}, "rev-vdW-DF2 against r²SCAN+rVV10": {"on_each_member's_sign": {"agree": 2, "disagree": 0}, "on_each_pair's_order": {"agree": 0, "disagree": 0, "too_close_to_tell": 1}, "mean_difference": 0.105, "mean_absolute_difference_as_percent_of_the_mean_size": 95.5, "mean_absolute_difference_in_changes_between_members_as_percent_of_their_mean_size": null}, "ωB97M-V against r²SCAN+rVV10": {"on_each_member's_sign": {"agree": 2, "disagree": 0}, "on_each_pair's_order": {"agree": 0, "disagree": 0, "too_close_to_tell": 1}, "mean_difference": 0.005, "mean_absolute_difference_as_percent_of_the_mean_size": 4.5, "mean_absolute_difference_in_changes_between_members_as_percent_of_their_mean_size": null}, "RPBE against r²SCAN+rVV10": {"on_each_member's_sign": {"agree": 2, "disagree": 0}, "on_each_pair's_order": {"agree": 0, "disagree": 0, "too_close_to_tell": 1}, "mean_difference": 0.905, "mean_absolute_difference_as_percent_of_the_mean_size": 822.7, "mean_absolute_difference_in_changes_between_members_as_percent_of_their_mean_size": null}}}, {"quantity": "the adsorption energy, in eV", "methods_and_checks": ["A model of a step in thermal atomic layer etching. Materials and reagents are varied systematically, so this pair needn't be a known or workable etch. A star marks what is bound to the surface. Each gas is the one written molecule, though some would condense or form dimers, as those of Al and Ga do strongly. Plane-wave PAW DFT on slabs in the DFT code, with no zero-point terms. A learned potential proposed the structures, r²SCAN+rVV10 converged them, and any other method is a single point on those. This sort missed our check against the temperatures at which chlorosilanes begin to exchange Cl for F on fluoride powders, which tests only an order. Over 14 cases, the path's highest point over the free reagent in r²SCAN+rVV10 put 16 of 22 like pairs (73%) in the measured order, where the mark was 75% and chance gives 50%. No other reagent or sort of surface was tested. Si(CH₃)₄, which doesn't react, lay above SiCl₄ on 5 of the 5 fluorides that have both values, where the mark was 5 of 6. No single step's measured barrier was found. RPBE has no dispersion term, so can put a state that dispersion binds, as it does a large adsorbed molecule, far too high. The methods' agreement is therefore also counted without it. A search with twice the effort and another seed led DFT to a highest saddle or a product over 0.1 eV lower in 8 of 28 repeated cases (by up to 1.19 eV), and to another sort of outcome in 3. On bare oxides alone, it found a lower one in 4 of 7. "], "members": [{"member": "amorphous Al₂O₃ with 7.2 F per nm²", "note": "F* + SiCl₄ → Cl* + SiFCl₃. It's on the prepared surface, which can rebuild to a lower form. Its own record lists a doubt.", "r²SCAN+rVV10": -0.53, "HSE06-D3(BJ)": -0.66, "rev-vdW-DF2": -0.45, "RPBE": 0.21, "ωB97M-V": -0.57}, {"member": "fluorinated α-Al₂O₃(0001), with 10.2 F per nm²", "note": "F* + SiCl₄ → Cl* + SiFCl₃. It's on the prepared surface, which can rebuild to a lower form. Its own record lists a doubt.", "r²SCAN+rVV10": -0.39, "HSE06-D3(BJ)": -0.42, "rev-vdW-DF2": -0.24, "RPBE": 0.46, "ωB97M-V": -0.4}, {"member": "fluorinated α-Al₂O₃(0001), with 15.3 F per nm²", "note": "F* + SiCl₄ → Cl* + SiFCl₃. Its own record lists a doubt.", "r²SCAN+rVV10": -0.32, "HSE06-D3(BJ)": -0.44, "rev-vdW-DF2": -0.27, "RPBE": 0.19, "ωB97M-V": -0.35}], "agreement": {"margin": 0.03, "all methods but RPBE": {"on_each_member's_sign": {"agree": 3, "disagree": 0}, "on_each_pair's_order": {"agree": 2, "disagree": 0, "too_close_to_tell": 1}}, "all methods": {"on_each_member's_sign": {"agree": 0, "disagree": 3}, "on_each_pair's_order": {"agree": 1, "disagree": 1, "too_close_to_tell": 1}}, "HSE06-D3(BJ) against r²SCAN+rVV10": {"on_each_member's_sign": {"agree": 3, "disagree": 0}, "on_each_pair's_order": {"agree": 2, "disagree": 0, "too_close_to_tell": 1}, "mean_difference": -0.0933, "mean_absolute_difference_as_percent_of_the_mean_size": 22.6, "mean_absolute_difference_in_changes_between_members_as_percent_of_their_mean_size": 47.6}, "rev-vdW-DF2 against r²SCAN+rVV10": {"on_each_member's_sign": {"agree": 3, "disagree": 0}, "on_each_pair's_order": {"agree": 2, "disagree": 0, "too_close_to_tell": 1}, "mean_difference": 0.0933, "mean_absolute_difference_as_percent_of_the_mean_size": 22.6, "mean_absolute_difference_in_changes_between_members_as_percent_of_their_mean_size": 47.6}, "ωB97M-V against r²SCAN+rVV10": {"on_each_member's_sign": {"agree": 3, "disagree": 0}, "on_each_pair's_order": {"agree": 3, "disagree": 0}, "mean_difference": -0.0267, "mean_absolute_difference_as_percent_of_the_mean_size": 6.5, "mean_absolute_difference_in_changes_between_members_as_percent_of_their_mean_size": 14.3}, "RPBE against r²SCAN+rVV10": {"on_each_member's_sign": {"agree": 0, "disagree": 3}, "on_each_pair's_order": {"agree": 1, "disagree": 1, "too_close_to_tell": 1}, "mean_difference": 0.7, "mean_absolute_difference_as_percent_of_the_mean_size": 169.4, "mean_absolute_difference_in_changes_between_members_as_percent_of_their_mean_size": 161.9}}}, {"quantity": "the reaction energy, in eV", "methods_and_checks": ["A model of a step in thermal atomic layer etching. Materials and reagents are varied systematically, so this pair needn't be a known or workable etch. A star marks what is bound to the surface. Each gas is the one written molecule, though some would condense or form dimers, as those of Al and Ga do strongly. Plane-wave PAW DFT on slabs in the DFT code, with no zero-point terms. A learned potential proposed the structures, r²SCAN+rVV10 converged them, and any other method is a single point on those. This sort missed our check against the temperatures at which chlorosilanes begin to exchange Cl for F on fluoride powders, which tests only an order. Over 14 cases, the path's highest point over the free reagent in r²SCAN+rVV10 put 16 of 22 like pairs (73%) in the measured order, where the mark was 75% and chance gives 50%. No other reagent or sort of surface was tested. Si(CH₃)₄, which doesn't react, lay above SiCl₄ on 5 of the 5 fluorides that have both values, where the mark was 5 of 6. No single step's measured barrier was found. RPBE has no dispersion term, so can put a state that dispersion binds, as it does a large adsorbed molecule, far too high. The methods' agreement is therefore also counted without it. A search with twice the effort and another seed led DFT to a highest saddle or a product over 0.1 eV lower in 8 of 28 repeated cases (by up to 1.19 eV), and to another sort of outcome in 3. On bare oxides alone, it found a lower one in 4 of 7. "], "members": [{"member": "amorphous Al₂O₃ with 7.2 F per nm²", "note": "F* + SiCl₄ → Cl* + SiFCl₃. It's on the prepared surface, which can rebuild to a lower form. Its own record lists a doubt.", "r²SCAN+rVV10": -0.31, "HSE06-D3(BJ)": -0.31, "rev-vdW-DF2": -0.24, "RPBE": -0.17, "ωB97M-V": -0.32}, {"member": "fluorinated α-Al₂O₃(0001), with 10.2 F per nm²", "note": "F* + SiCl₄ → Cl* + SiFCl₃. It's on the prepared surface, which can rebuild to a lower form. Its own record lists a doubt.", "r²SCAN+rVV10": -0.34, "HSE06-D3(BJ)": -0.35, "rev-vdW-DF2": -0.27, "RPBE": -0.21, "ωB97M-V": -0.35}, {"member": "fluorinated α-Al₂O₃(0001), with 15.3 F per nm²", "note": "F* + SiCl₄ → Cl* + SiFCl₃. The surface after is in the lowest form that was found with the ligand on that atom, and not the path's own. Its own record lists a doubt.", "r²SCAN+rVV10": 0.61, "rev-vdW-DF2": 0.62, "RPBE": 0.83, "HSE06-D3(BJ)": 0.52, "ωB97M-V": 0.55}], "agreement": {"margin": 0.03, "all methods but RPBE": {"on_each_member's_sign": {"agree": 3, "disagree": 0}, "on_each_pair's_order": {"agree": 2, "disagree": 0, "too_close_to_tell": 1}}, "all methods": {"on_each_member's_sign": {"agree": 3, "disagree": 0}, "on_each_pair's_order": {"agree": 2, "disagree": 0, "too_close_to_tell": 1}}, "HSE06-D3(BJ) against r²SCAN+rVV10": {"on_each_member's_sign": {"agree": 3, "disagree": 0}, "on_each_pair's_order": {"agree": 2, "disagree": 0, "too_close_to_tell": 1}, "mean_difference": -0.0333, "mean_absolute_difference_as_percent_of_the_mean_size": 7.9, "mean_absolute_difference_in_changes_between_members_as_percent_of_their_mean_size": 9.5}, "rev-vdW-DF2 against r²SCAN+rVV10": {"on_each_member's_sign": {"agree": 3, "disagree": 0}, "on_each_pair's_order": {"agree": 2, "disagree": 0, "too_close_to_tell": 1}, "mean_difference": 0.05, "mean_absolute_difference_as_percent_of_the_mean_size": 11.9, "mean_absolute_difference_in_changes_between_members_as_percent_of_their_mean_size": 6.3}, "ωB97M-V against r²SCAN+rVV10": {"on_each_member's_sign": {"agree": 3, "disagree": 0}, "on_each_pair's_order": {"agree": 2, "disagree": 0, "too_close_to_tell": 1}, "mean_difference": -0.0267, "mean_absolute_difference_as_percent_of_the_mean_size": 6.3, "mean_absolute_difference_in_changes_between_members_as_percent_of_their_mean_size": 5.3}, "RPBE against r²SCAN+rVV10": {"on_each_member's_sign": {"agree": 3, "disagree": 0}, "on_each_pair's_order": {"agree": 2, "disagree": 0, "too_close_to_tell": 1}, "mean_difference": 0.163, "mean_absolute_difference_as_percent_of_the_mean_size": 38.9, "mean_absolute_difference_in_changes_between_members_as_percent_of_their_mean_size": 9.5}}}]}